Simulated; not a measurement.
{"formula": "Ba2ZnIrO6", "space_group": "Fm-3m", "property": "lattice thermal conductivity", "of": {"temperature_K": 300}, "method": {"name": "the phonons' Boltzmann equation with three-phonon, four-phonon and isotope scattering but none by spins, and wave-like tunnelling between branches, on forces from r²SCAN", "program": "The DFT code, phono3py 4.13 and FourPhonon 1.3, with our own scripts for the force constants", "known_error": "In our test of r²SCAN near 300 K on 44 crystals that are bonded in three dimensions, it lay typically 13% above single crystals' measured values and 50% above polycrystals', and one in ten was off by a factor of 2. None of those was a metal or a magnet, or held hydrogen."}, "notes": ["The crystal is taken as perfectly ordered, and any mixing of its elements on one kind of site, as in a solid solution, would usually lower the conductivity, and greatly if their masses differ widely.", "The conductivity is a mean over directions, for the perfect lattice as it is at 0 K, whether or not that survives to this temperature.", "The force constants were fitted to the forces in 26 randomly displaced supercells, with Born charges found by perturbation theory with PBEsol+U, on the crystal as relaxed in that, with a U of 2.5 eV on Ir.", "The strongest bonds set the cubic forces' share, which says little of a loosely held atom.", "The carriers' medians are weighted by the heat that each mode carries, and that of the free path needn't be the product of the other two. These medians follow whichever modes still carry the heat, so more scattering can raise them.", "Branches are counted from the lowest at each wavevector.", "The phonons' mesh has 729 wavevectors, and a listed mode's share of the heat is that of all its equivalent wavevectors together. The modes nearest Γ also stand for the longer waves that the mesh misses, so their shares, and those of the lowest frequencies, depend on the mesh.", "Tunnelling between branches is in the conductivity, and is left out of the shares of the heat and of the medians.", "The heat capacity and the diffusivity too are the vibrations' alone.", "Wavevectors q are in the reciprocal axes of the conventional cell.", "The values leave out spin–orbit coupling.", "The remaining notes are on the crystal's structure and ground state.", "The magnetic orders were compared without spin–orbit coupling, which is strong on Ir, and can change which is lowest.", "r²SCAN can choose the wrong magnetic order, or give one to a crystal that really has none."], "caution": "The crystal's structure or ground state is in some doubt; see the notes after the results.", "values": {"conductivity_W_per_m_K": 4.3, "isotopically_pure_conductivity_W_per_m_K": 4.3, "conductivity_in_100_nm_grains_W_per_m_K": 3.4, "frequency_below_which_heat_is_carried_in_100_nm_grains_cm-1": {"50%": 84, "90%": 202}, "percent_of_heat_by_the_lowest_three_branches_in_100_nm_grains": 61, "lattice_thermal_diffusivity_mm2_per_s": 1.7, "isochoric_heat_capacity_MJ_per_m3_K": 2.6, "heat_carriers": {"median_free_path_nm": 17, "median_speed_km_per_s": 2.6, "median_lifetime_ps": 6.6, "percent_of_heat_capacity_that_carries_half_the_heat": 1.5}, "frequency_below_which_heat_is_carried_cm-1": {"50%": 77, "90%": 186}, "percent_of_heat_by_frequency_cm-1": {"0 to 50": 33, "50 to 100": 37, "100 to 150": 14, "150 to 200": 8, "200 to 250": 2, "250 to 300": 1, "300 to 350": 1, "over 350": 5}, "percent_of_heat_by_branch": {"1": 17, "2": 24, "3": 29, "4": 2, "5": 2, "6": 1, "7 to 30": 25}, "modes_that_carry_the_most_heat": [{"branch": 3, "at": "q = (1/9, 1/9, 1/9)", "equivalent_wavevectors": 8, "frequency_cm-1": 44, "speed_km_per_s": 5.4, "lifetime_ps": 25, "percent_of_heat": 11.2}, {"branch": 3, "at": "q = (1/3, 1/9, 1/9)", "equivalent_wavevectors": 24, "frequency_cm-1": 77, "speed_km_per_s": 4.6, "lifetime_ps": 7.2, "percent_of_heat": 5.0}, {"branch": 1, "at": "q = (2/9, 0, 0)", "equivalent_wavevectors": 6, "frequency_cm-1": 29, "speed_km_per_s": 3.1, "lifetime_ps": 34, "percent_of_heat": 3.5}, {"branch": 2, "at": "q = (2/9, 0, 0)", "equivalent_wavevectors": 6, "frequency_cm-1": 29, "speed_km_per_s": 3.1, "lifetime_ps": 34, "percent_of_heat": 3.5}, {"branch": 3, "at": "q = (2/9, 2/9, 0)", "equivalent_wavevectors": 12, "frequency_cm-1": 68, "speed_km_per_s": 4.8, "lifetime_ps": 7.7, "percent_of_heat": 3.2}, {"branch": 2, "at": "q = (2/9, 2/9, 0)", "equivalent_wavevectors": 12, "frequency_cm-1": 41, "speed_km_per_s": 3.0, "lifetime_ps": 19, "percent_of_heat": 3.0}, {"branch": 2, "at": "q = (1/3, 1/9, 1/9)", "equivalent_wavevectors": 24, "frequency_cm-1": 45, "speed_km_per_s": 2.8, "lifetime_ps": 11, "percent_of_heat": 2.8}, {"branch": 3, "at": "q = (2/9, 2/9, 2/9)", "equivalent_wavevectors": 8, "frequency_cm-1": 84, "speed_km_per_s": 4.6, "lifetime_ps": 11, "percent_of_heat": 2.4}], "heat_capacity_weighted_anharmonic_linewidth_percent_of_frequency": 2.3, "cubic_forces_at_classical_thermal_displacements_percent_of_harmonic": 19, "four_phonon_percent_of_heat_carrying_phonons_scattering": 13, "tunnelling_percent_of_conductivity": 6}, "structure": {"cell": {"a": 8.096}, "sites": [["Ba", "8c", 0.25, 0.25, 0.25], ["Zn", "4a", 0, 0, 0], ["Ir", "4b", 0.5, 0.5, 0.5], ["O", "24e", 0.2602, 0, 0]], "relaxed_in": "r²SCAN", "starting_structure": "a calculated one from the Alexandria database"}, "ground_state": {"method": "r²SCAN", "program": "dft", "energy_above_hull_meV_per_atom": 0, "magnetic_order": "antiferromagnetic"}, "notes_on_the_results": {"notes": ["The forces are those of the antiferromagnetic state that was calculated, at 0 K. Its spins then have less symmetry than the crystal, so the fit averages the force constants over their domains, and misses the harmonic forces by 1.6%. Heat that the spins carry is left out, and so is their scattering of phonons. That scattering would lower the lattice's part, above all where the spins are disordered. In our test at 300 K, MnF₂, MnO and MnTe, and NiO and Fe₂O₃ with a U, came out at 0.7 to 1.4 times their measured conductivities, but Cr₂O₃ at 3.4 times.", "The conductivity would be 17% higher without four-phonon scattering, and unchanged in the relaxation-time approximation.", "Our own correction for the longest sound waves, which phono3py's mesh samples poorly, gives 11% of the conductivity.", "The grains' walls are taken to scatter every phonon. The conductivity in grains includes 0.26 W/(m K) of tunnelling, which was calculated again with the walls' scattering added to the modes' widths.", "Tunnelling isn't calculated again for the mean values without four-phonon scattering and with one isotope of each element, but is held at 0.26 W/(m K).", "By the fitted force constants, the lowest optical mode at Γ is 121 cm⁻¹, with 100% of its kinetic energy on Ba; and the lowest mode of the waves that double the cell, at L, is 76 cm⁻¹, moving the atoms mostly across the wavevector, with 48% of its kinetic energy on Ba, 37% on Ir and 15% on O. A mode can be low because its atoms are heavy, so these shares needn't show which atom is held most loosely.", "A separate calculation of its harmonic spectrum, by frozen waves, found no imaginary mode at its own wavevectors.", "The remaining notes are on the crystal's structure and ground state.", "Without a U, the gap in r²SCAN of a compound with moments on an open d shell can be several times too narrow."]}, "run_times": {"this_property": ["Drawing of randomly displaced supercells: 1 s on 4 vCPUs (AMD EPYC).", "r²SCAN single point, 30 runs (spin-polarised): from 19 s (60 atoms, 2×2×2 k-mesh) to 87 s (100 atoms, 12 k-points) on 16 vCPUs, summing to 21 min.", "PBEsol+U single point, 14 runs (20 atoms, spin-polarised): from 9 s (36 k-points, light settings) to 50 s (256 k-points) on 4 vCPUs (AMD EPYC), summing to 3.8 min.", "PBEsol+U search for the lowest filling of the orbitals, 2 runs (20 atoms, spin-polarised, light settings): 5 s (18 k-points) and 7 s (8 k-points) on 4 vCPUs (AMD EPYC).", "PBEsol+U relaxation (20 atoms, 64 k-points, spin-polarised, 4 steps): 11 s on 16 vCPUs (AMD EPYC).", "PBEsol+U single point with band energies, 2 runs (20 atoms, 150 k-points, spin-polarised): 12 s (bands at 19 k-points) and 22 s (bands at 80 k-points) on 16 vCPUs (AMD EPYC).", "PBEsol+U single point with band energies (20 atoms, 150 k-points, bands at 11 k-points, spin-polarised): 25 s on 4 vCPUs (AMD EPYC).", "PBEsol+U DFPT permittivity and Born charges with their ground state (20 atoms, 150 k-points, 600-point k-mesh for the field's response in a reduced basis, spin-polarised): 5.3 min on 16 vCPUs (AMD EPYC).", "phono3py and FourPhonon, phonon Boltzmann transport with three-phonon scattering and randomly sampled four-phonon processes, after a fit of force constants to given forces (10 atoms, 729 three-phonon q-points): 52 s on 16 vCPUs (AMD EPYC).", "Together these used 7.8 vCPU-hours."]}}